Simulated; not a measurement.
{"formula": "BeSnAsP", "space_group": "I2_12_12_1", "property": "point defect", "of": {"defect": "Sb on Sn's site"}, "method": {"name": "r²SCAN supercell at one k-point, searched from several starting structures in PBEsol, corrected for its size, and set against HSE06's band edges", "program": "VASP 6.6.1, with our DFT code for the band edges and the permittivity, and pydefect 0.10.1 for the correction"}, "notes": ["Charges from +1 to −1 were calculated, in a supercell of 48 atoms whose images lie 10.3 Å apart. There, at one mean-value k-point, away from Γ, VASP relaxed eleven defect structures with PBEsol, and then, with r²SCAN, the best at each charge that the defect held. A relaxation stops, often at its first step in the second functional, once it is predicted to gain under 4 meV more in the first or 8 meV in the second, and that gain is counted. One that runs out of steps may have up to 50 meV left. The size correction (after Kumagai and Oba) uses a static permittivity of 12.4 to 12.6 by axis.", "Only the nearest neighbours are listed, so longer bonds may be left out."], "caution": "Some of these results are doubtful; see the notes after them.", "values": {"host_band_gap_eV": 1.38, "stable_charges": [1, 0], "further_charges_may_be_stable": true, "transition_levels": [{"charges": "+1/0", "above_valence_band_eV": 0.96, "below_conduction_band_eV": 0.42}], "formation_energy_with_fermi_level_at_valence_band_top_eV": {"+1": 0.51, "0": 1.47}, "formation_energy_with_fermi_level_in_mid_gap_eV": 1.2, "growth_for_these_energies": {"favours_the_defect": "most", "chemical_potentials_from_elements_at_0_K_eV": {"Sb": -0.04, "Sn": 0.0}, "in_equilibrium_with": ["the phases into which the crystal would decompose, in its place", "elemental Sn", "solid SnSb (structure by analogy)"]}, "unpaired_electrons": {"+1": 0, "0": 1}, "capture_of_a_carrier": {"charge_before": 0, "captures": "hole", "zero_phonon_line_eV": 0.96, "relaxation_energy_eV": 0.24, "mean_phonon_energy_meV": 31, "huang_rhys_factor": 7.7, "classical_barrier_to_nonradiative_capture_eV": 0.54, "emission_peak_if_radiative_eV": 0.72, "emission_width_at_300_K_eV": 0.28}}, "structure": {"cell": {"a": 5.509, "b": 5.508, "c": 11.087}, "sites": [["Be", "4c", 0, 0.25, 0.1321], ["Sn", "4c", 0, 0.25, 0.6268], ["As", "4b", 0.25, 0.443, 0], ["P", "4a", 0.2026, 0, 0.25]], "relaxed_in": "r²SCAN", "starting_structure": "a calculated one from the Open Quantum Materials Database"}, "ground_state": {"method": "r²SCAN", "program": "our DFT code", "energy_above_hull_meV_per_atom": 8, "magnetic_order": "none"}, "notes_on_the_results": {"notes": ["Aligned by the mean electrostatic potential, HSE06's valence-band top lies 0.23 eV below r²SCAN's, and its conduction-band bottom 0.15 eV above r²SCAN's, whose gap is 0.99 eV with the supercell's settings. These values leave out spin–orbit coupling, which narrows the ground state's gap by 0.04 eV. Unless it is said below, a deep level stays put while those edges move, so its depth changes by that edge's shift.", "At a charge of +1, it has 2 P at 2.54 Å and 2 As at 2.61 Å, where Sn had 2 P at 2.54 Å and 2 As at 2.59 Å. At a charge of 0, with one unpaired electron and 79% of the atoms' spin on two P, one Sb and two As, it has 2 P at 2.65 Å and 2 As at 2.66 Å, where Sn had 2 P at 2.54 Å and 2 As at 2.59 Å. At a charge of −1, it has 2 As at 2.70 Å and 2 P at 2.73 Å, where Sn had 2 P at 2.54 Å and 2 As at 2.59 Å.", "These energies put the crystal 8 meV per atom above its competing phases of other formulas, which is within the functional's error, so it is taken as level with them, which narrows the chemical potentials' range or fixes them.", "At a charge of 0 the defect can capture a hole from the valence-band top, which frees 0.96 eV. The atoms then move, by 2.2 amu^½ Å in mass-weighted distance, and give 0.24 eV to phonons, so the emission peaks at 0.72 eV. Of that relaxation, 0.02 eV is the correction for the cell's size, mostly for the ions' polarisation beyond it. The motion and its forces are only those within the cell. By the forces that set off that motion, the phonons' mean energy is 31 meV, and so the Huang–Rhys factor is 7.7. That makes the band 0.20 eV wide at half its height in the cold, and 0.28 eV at 300 K. The two states' parabolas cross 0.54 eV up, which is the classical barrier to capture without light. Any error in HSE06's gap passes into these energies. Stiff modes rule the phonons' mean energy, so the Huang–Rhys factor is a lower bound. In our tests in GaN, this method's emission peaks were 0.15 to 0.9 eV too low.", "The energy at a charge of −1 turns on whether one of its orbitals shifts with a band edge from r²SCAN to HSE06, so neither that nor its levels are settled. Whether a charge more negative than 0 is stable isn't known, since that turns on an energy that this method can't give.", "These numbers aren't settled, and are only for information. With the Fermi level at the valence-band top, the formation energy came out at 2.75 eV at a charge of −1. Counted from the valence-band top, the runs put the level (0/−1) at 1.29 eV.", "The remaining notes are on the crystal's structure and ground state.", "At its size, the gap in r²SCAN is typically 20 to 40% too narrow, by our tests, and can be under half the real one."], "on_the_method": {"known_error": "Twenty donors' levels were 0.15 eV from measured ones on average, but the seven deeper than 0.1 eV were 0.4 off and the worst 1.4; formation energies were 0.5 eV off for Schottky and Frenkel pairs, nearly all in halides, and a like calculation of neutral oxygen vacancies was 0.8 eV off."}}, "run_times": {"this_property": ["Our DFT code, r²SCAN single point (8 atoms, 48 k-points): 8 s on 4 vCPUs (AMD EPYC).", "Our DFT code, HSE06 single point with band energies (8 atoms, 5×5×5 k-mesh, bands at 4 k-points): 99 s on 16 vCPUs (AMD EPYC).", "Our DFT code, r²SCAN single point with band energies (8 atoms, 128 k-points, bands at 4 k-points): 10 s on 4 vCPUs (AMD EPYC).", "Our DFT code, r²SCAN DFPT Γ-point phonons, permittivity and Born charges with their ground state (8 atoms, 128 k-points, 432-point k-mesh for the density and further k-points of its own for the field's response): 3.2 min on 16 vCPUs (AMD EPYC).", "pydefect, finite-size charge corrections, 13 runs: 2 to 3 s each on 4 vCPUs (AMD EPYC), summing to 30 s.", "Its runs, timed or not, include those on the perfect crystal, and any on an element, but not those behind its hull of competing phases."]}}